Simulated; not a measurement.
{"formula": "C10H21Cl2N3OPt", "space_group": "P-1", "property": "electric field gradients and quadrupole couplings", "method": {"name": "r²SCAN+rVV10", "program": "dft", "known_error": "In our tests on 74 crystals, 83 quadrupole couplings of various elements lay typically 10% from the measured ones, and within 25% four times in five, though small ones can be far off."}, "notes": ["The gradients are for atoms at rest. Vzz is the tensor's principal value of largest size. A coupling is the size of eQVzz/h, for the isotope's tabulated quadrupole moment Q (Stone, IAEA, INDC(NDS)-0833, 2021). A site's number counts its element's sites in the structure's order.", "Spin–orbit coupling is left out, which can move the gradients at and beside Pt. In our tests it moved some heavy elements' by next to nothing, and Bi's in Bi₂Se₃ by over half.", "Our tests had no ²H, and no ¹⁴N in a molecule. Where water or a CH₃, NH₃ or NH₄ group turns, a measured coupling is an average, and can be far smaller.", "The remaining notes are on the crystal's structure and ground state.", "In a crystal of molecules, the gap in r²SCAN+rVV10 was typically 35 to 45% narrower than by G₀W₀ in our tests.", "With spin–orbit coupling a gap in r²SCAN+rVV10 is usually too narrow, so it needn't be nearer the real one than the gap without."], "caution": "Some of these results are doubtful; see the notes after them.", "values": {"sites": {"N1": {"Vzz_1e21_V_per_m2": -3.23, "asymmetry": 0.81, "isotope": "14N", "quadrupole_coupling_size_MHz": 1.6, "highest_NQR_line_MHz": 1.52}, "N2": {"Vzz_1e21_V_per_m2": -3.46, "asymmetry": 0.59, "isotope": "14N", "quadrupole_coupling_size_MHz": 1.71, "highest_NQR_line_MHz": 1.54}, "N3": {"Vzz_1e21_V_per_m2": -7.86, "asymmetry": 0.15, "isotope": "14N", "quadrupole_coupling_size_MHz": 3.89, "highest_NQR_line_MHz": 3.07}, "H1": {"Vzz_1e21_V_per_m2": 2.75, "asymmetry": 0.05, "isotope": "2H", "quadrupole_coupling_size_MHz": 0.19, "highest_NQR_line_MHz": 0.144}, "H2": {"Vzz_1e21_V_per_m2": 2.74, "asymmetry": 0.04, "isotope": "2H", "quadrupole_coupling_size_MHz": 0.189, "highest_NQR_line_MHz": 0.144}, "H3": {"Vzz_1e21_V_per_m2": 2.44, "asymmetry": 0.08, "isotope": "2H", "quadrupole_coupling_size_MHz": 0.169, "highest_NQR_line_MHz": 0.13}, "H4": {"Vzz_1e21_V_per_m2": 2.96, "asymmetry": 0.1, "isotope": "2H", "quadrupole_coupling_size_MHz": 0.205, "highest_NQR_line_MHz": 0.159}, "H5": {"Vzz_1e21_V_per_m2": 3.08, "asymmetry": 0.07, "isotope": "2H", "quadrupole_coupling_size_MHz": 0.213, "highest_NQR_line_MHz": 0.163}, "H6": {"Vzz_1e21_V_per_m2": 2.68, "asymmetry": 0.04, "isotope": "2H", "quadrupole_coupling_size_MHz": 0.186, "highest_NQR_line_MHz": 0.141}, "H7": {"Vzz_1e21_V_per_m2": 2.62, "asymmetry": 0.02, "isotope": "2H", "quadrupole_coupling_size_MHz": 0.181, "highest_NQR_line_MHz": 0.136}, "H8": {"Vzz_1e21_V_per_m2": 2.66, "asymmetry": 0.05, "isotope": "2H", "quadrupole_coupling_size_MHz": 0.184, "highest_NQR_line_MHz": 0.141}, "H9": {"Vzz_1e21_V_per_m2": 2.71, "asymmetry": 0.08, "isotope": "2H", "quadrupole_coupling_size_MHz": 0.188, "highest_NQR_line_MHz": 0.144}, "H10": {"Vzz_1e21_V_per_m2": 2.74, "asymmetry": 0.07, "isotope": "2H", "quadrupole_coupling_size_MHz": 0.19, "highest_NQR_line_MHz": 0.146}, "H11": {"Vzz_1e21_V_per_m2": 2.64, "asymmetry": 0.07, "isotope": "2H", "quadrupole_coupling_size_MHz": 0.182, "highest_NQR_line_MHz": 0.14}, "H12": {"Vzz_1e21_V_per_m2": 2.57, "asymmetry": 0.02, "isotope": "2H", "quadrupole_coupling_size_MHz": 0.178, "highest_NQR_line_MHz": 0.134}, "H13": {"Vzz_1e21_V_per_m2": 2.74, "asymmetry": 0.06, "isotope": "2H", "quadrupole_coupling_size_MHz": 0.189, "highest_NQR_line_MHz": 0.145}, "H14": {"Vzz_1e21_V_per_m2": 2.75, "asymmetry": 0.07, "isotope": "2H", "quadrupole_coupling_size_MHz": 0.19, "highest_NQR_line_MHz": 0.146}, "H15": {"Vzz_1e21_V_per_m2": 2.69, "asymmetry": 0.05, "isotope": "2H", "quadrupole_coupling_size_MHz": 0.186, "highest_NQR_line_MHz": 0.142}, "H16": {"Vzz_1e21_V_per_m2": 2.68, "asymmetry": 0.03, "isotope": "2H", "quadrupole_coupling_size_MHz": 0.185, "highest_NQR_line_MHz": 0.141}, "H17": {"Vzz_1e21_V_per_m2": 2.63, "asymmetry": 0.09, "isotope": "2H", "quadrupole_coupling_size_MHz": 0.182, "highest_NQR_line_MHz": 0.141}, "H18": {"Vzz_1e21_V_per_m2": 2.67, "asymmetry": 0.05, "isotope": "2H", "quadrupole_coupling_size_MHz": 0.185, "highest_NQR_line_MHz": 0.141}, "H19": {"Vzz_1e21_V_per_m2": 2.57, "asymmetry": 0.04, "isotope": "2H", "quadrupole_coupling_size_MHz": 0.178, "highest_NQR_line_MHz": 0.135}, "H20": {"Vzz_1e21_V_per_m2": 2.72, "asymmetry": 0.02, "isotope": "2H", "quadrupole_coupling_size_MHz": 0.188, "highest_NQR_line_MHz": 0.142}, "H21": {"Vzz_1e21_V_per_m2": 2.68, "asymmetry": 0.02, "isotope": "2H", "quadrupole_coupling_size_MHz": 0.185, "highest_NQR_line_MHz": 0.14}, "Pt": {"Vzz_1e21_V_per_m2": null}, "C1": {"Vzz_1e21_V_per_m2": 3.43, "asymmetry": 0.58}, "C2": {"Vzz_1e21_V_per_m2": 3.06, "asymmetry": 0.15}, "C3": {"Vzz_1e21_V_per_m2": 3.15, "asymmetry": 0.19}, "C4": {"Vzz_1e21_V_per_m2": -0.96, "asymmetry": 0.7}, "C5": {"Vzz_1e21_V_per_m2": 3.21, "asymmetry": 0.15}, "C6": {"Vzz_1e21_V_per_m2": 3.12, "asymmetry": 0.1}, "C7": {"Vzz_1e21_V_per_m2": 3.04, "asymmetry": 0.22}, "C8": {"Vzz_1e21_V_per_m2": 3.05, "asymmetry": 0.19}, "C9": {"Vzz_1e21_V_per_m2": -0.62, "asymmetry": 0.34}, "C10": {"Vzz_1e21_V_per_m2": 0.8, "asymmetry": 0.95}, "O": {"Vzz_1e21_V_per_m2": -14.0, "asymmetry": 0.35, "isotope": "17O", "quadrupole_coupling_size_MHz": 8.66, "highest_NQR_line_MHz": 2.54}, "Cl1": {"Vzz_1e21_V_per_m2": 17.5, "asymmetry": 0.16, "Vzz_axis": "towards a neighbouring Pt", "isotope": "35Cl", "quadrupole_coupling_size_MHz": 34.5, "highest_NQR_line_MHz": 17.3}, "Cl2": {"Vzz_1e21_V_per_m2": 17.8, "asymmetry": 0.08, "Vzz_axis": "towards a neighbouring Pt", "isotope": "35Cl", "quadrupole_coupling_size_MHz": 35.2, "highest_NQR_line_MHz": 17.6}}}, "structure": {"cell": {"a": 6.174, "b": 6.822, "c": 16.41, "alpha": 84.43, "beta": 100.76, "gamma": 92.16}, "sites": [["N", "2i", 0.1984, 0.2064, 0.2366], ["N", "2i", 0.2577, 0.1681, 0.4092], ["N", "2i", 0.2049, 0.7528, 0.0081], ["H", "2i", -0.0265, 0.6094, 0.5985], ["H", "2i", 0.0327, 0.5763, 0.762], ["H", "2i", 0.0594, 0.1919, 0.9396], ["H", "2i", 0.1337, 0.1769, 0.1766], ["H", "2i", 0.2204, 0.1071, 0.4646], ["H", "2i", 0.1924, 0.5044, 0.1899], ["H", "2i", 0.2239, 0.6439, 0.323], ["H", "2i", 0.291, 0.4459, 0.4569], ["H", "2i", 0.2686, 0.8294, 0.1302], ["H", "2i", 0.2244, 0.5505, 0.9212], ["H", "2i", 0.2429, 0.8029, 0.8834], ["H", "2i", 0.2636, 0.7751, 0.6663], ["H", "2i", 0.4558, 0.6589, 0.1076], ["H", "2i", 0.4731, 0.9111, 0.0711], ["H", "2i", 0.4705, 0.0233, 0.2455], ["H", "2i", 0.5244, -0.0155, 0.4102], ["H", "2i", 0.4696, 0.6921, 0.953], ["H", "2i", 0.5007, 0.2634, 0.1968], ["H", "2i", 0.5953, 0.2004, 0.4632], ["H", "2i", 0.3924, 0.4691, 0.6145], ["H", "2i", 0.428, 0.4441, 0.7233], ["Pt", "2i", -0.068, 0.9821, 0.6809], ["C", "2i", 0.0123, 0.2321, -0.0027], ["C", "2i", 0.1455, 0.4149, 0.2432], ["C", "2i", 0.2021, 0.3807, 0.4014], ["C", "2i", 0.2682, 0.4898, 0.324], ["C", "2i", 0.2902, 0.6957, 0.9372], ["C", "2i", 0.3594, 0.7899, 0.0833], ["C", "2i", 0.4409, 0.1788, 0.2487], ["C", "2i", 0.4953, 0.1419, 0.4078], ["C", "2i", 0.5164, 0.4711, 0.3293], ["C", "2i", 0.5606, 0.2522, 0.3303], ["O", "2i", 0.1505, 0.2599, 0.0604], ["Cl", "2i", 0.0532, 0.1937, 0.5781], ["Cl", "2i", 0.1355, 0.144, 0.7891]], "relaxed_in": "r²SCAN+rVV10", "starting_structure": "a measured one from the Crystallography Open Database"}, "ground_state": {"method": "r²SCAN+rVV10", "program": "dft", "energy_above_hull_meV_per_atom": 143, "magnetic_order": "none"}, "notes_on_the_results": {"notes": ["In 10²¹ V/m², Vzz comes out as +6.89 (asymmetry 0.19) at Pt. That isn't given as a value, since it's what is left of large parts that cancel, on which our codes have disagreed.", "By Löwdin's projections, Cl1's p orbital along the axis of Vzz holds 1.65 electrons, and the two across it 1.95 each on average; Cl2's p orbital along the axis of Vzz holds 1.65 electrons, and the two across it 1.95 each on average. These counts move charge from anions to cations, so they compare only between sites with like neighbours, and to about 0.03 electron. In our tests such counts followed large changes of a gradient, but not always those of about 10%.", "Where the asymmetry is near 1, Vzz's sign and axis say little.", "The remaining notes are on the crystal's structure and ground state.", "The crystal's relaxation moved far from the starting structure.", "Its volume ends 7% smaller than in the measured structure from which it began. The calculation leaves out thermal and zero-point expansion."]}, "run_times": {"this_property": ["r²SCAN+rVV10 single point with electric field gradients (76 atoms, 60 k-points): 47 s on 16 vCPUs (Intel Xeon).", "r²SCAN+rVV10 single point (76 atoms, 60 k-points): 47 s on 16 vCPUs (AMD EPYC).", "Together these used 25 vCPU-minutes."]}}